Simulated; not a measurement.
{"formula": "LaS", "space_group": "Fm-3m", "property": "relaxed structure and ground state", "method": {"name": "optB86b-vdW", "program": "VASP 6.6.1", "in_general": "The crystal is relaxed with density functional theory in VASP, a plane-wave PAW code, using optB86b-vdW, a nonlocal van der Waals functional, with spin. DFT starts from a learned potential's guess (PET-MAD or PET-OMat) where that lies near the starting structure, and from the starting structure too where the guess goes far. A few collinear magnetic orders are tried wherever a moment survives, and the relaxation keeps the starting symmetry unless such an order lowers it. All this is at 0 K, for perfectly ordered crystals, without zero-point energy, spin–orbit coupling or a Hubbard U. VASP gives the energies, forces and stresses, and our own optimiser moves the atoms and the cell, with the stress corrected for the finite cutoff."}, "values": {"volume_Å3_per_atom": 24.96, "density_g_per_cm3": 5.69, "formation_energy_eV_per_atom": -2.282, "band_gap_eV": 0.0, "magnetic_order": "none"}, "structure": {"cell": {"a": 5.845}, "sites": [["La", "4a", 0, 0, 0], ["S", "4b", 0.5, 0.5, 0.5]], "relaxed_in": "optB86b-vdW", "starting_structure": "a measured one from the Crystallography Open Database", "before_relaxation": {"space_group": "Fm-3m", "cell": {"a": 5.854}, "sites": [["La", "4a", 0, 0, 0], ["S", "4b", 0.5, 0.5, 0.5]]}}, "measured": ["Measured at an unlisted temperature: a = 5.854 Å (High Temperature Science 2, 398, 1970; COD 1539531). The relaxed volume is 0.5% smaller."], "notes_on_the_results": {"notes": ["Relaxed LaS: space group Fm-3m, 2 atoms in the primitive cell, 24.96 Å³ per atom, 5.69 g/cm³", "Neighbours: La has 6 S at 2.92 Å [LaS₆ octahedron]. S has 6 La at 2.92 Å.", "Formation energy: −2.282 eV per atom, from double hcp La (space group P6_3/mmc) and orthorhombic S₈ (space group Fddd).", "Magnetism: no moments. No lower state came from starting with parallel spins. The first, coarse run had moments, which died in the relaxation.", "Band gap (optB86b-vdW): none, so it is a metal. The density of states at the Fermi level, averaged over about 0.1 eV, is 0.61 per eV per atom."]}, "run_times": {"this_calculation": ["VASP, optB86b-vdW single point, 3 runs (2 atoms, light settings): from 12 s (5×5×5 k-mesh, spin-polarised) to 18 s (9×9×9 k-mesh, spin-polarised) on 16 vCPUs, summing to 43 s.", "The learned potential PET-OMat, finite-difference Hessian to precondition DFT's relaxation, 3 runs (2 atoms): 8 to 10 s each on 4 vCPUs (AMD EPYC), summing to 27 s.", "VASP, optB86b-vdW relaxation, 3 runs (2 atoms, 3 steps): from 53 s (13×13×13 k-mesh) to 70 s (1,024 k-points, spin-polarised) on 16 vCPUs (AMD EPYC), summing to 3.2 min.", "VASP, optB86b-vdW single point with band energies (2 atoms, 1,024 k-points, bands at 96 k-points): 36 s on 16 vCPUs (Intel Xeon).", "Together these used 74 vCPU-minutes."]}}